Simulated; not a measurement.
{"formula": "In2Si2O7", "space_group": "C2/m", "property": "lattice thermal conductivity", "of": {"temperature_K": 300}, "method": {"name": "the phonons' Boltzmann equation with three-phonon, four-phonon and isotope scattering, and wave-like tunnelling between branches, on forces from r²SCAN", "program": "The DFT code, phono3py 4.13 and FourPhonon 1.3, with our own scripts for the force constants", "known_error": "In our test of r²SCAN near 300 K on 44 crystals that are bonded in three dimensions, it lay typically 13% above single crystals' measured values and 50% above polycrystals', and one in ten was off by a factor of 2."}, "notes": ["The conductivity is a mean over directions, for the perfect lattice as it is at 0 K, whether or not that survives to this temperature.", "The force constants were fitted to the forces in 128 randomly displaced supercells, with Born charges found by perturbation theory with r²SCAN.", "The strongest bonds set the cubic forces' share, which says little of a loosely held atom.", "The carriers' medians are weighted by the heat that each mode carries, and that of the free path needn't be the product of the other two. These medians follow whichever modes still carry the heat, so more scattering can raise them.", "Branches are counted from the lowest at each wavevector.", "The phonons' mesh has 770 wavevectors, and a listed mode's share of the heat is that of all its equivalent wavevectors together. The modes nearest Γ also stand for the longer waves that the mesh misses, so their shares, and those of the lowest frequencies, depend on the mesh.", "Tunnelling between branches is in the conductivity, and is left out of the shares of the heat and of the medians. Tunnelling isn't calculated again for any figure in grains, with one isotope or without four-phonon scattering.", "The grains' walls are taken to scatter every phonon.", "Wavevectors q are in the reciprocal axes of the conventional cell.", "The remaining notes are on the crystal's structure and ground state.", "The gap in r²SCAN is typically 20 to 30% too narrow, by our tests."], "structure": {"cell": {"a": 6.65, "b": 8.634, "c": 4.711, "beta": 102.82}, "sites": [["In", "4g", 0, 0.3078, 0], ["Si", "4i", 0.2201, 0, 0.4101], ["O", "2c", 0, 0, 0.5], ["O", "4i", 0.3897, 0, 0.7171], ["O", "8j", 0.2349, 0.1558, 0.2186]], "relaxed_in": "r²SCAN", "starting_structure": "a measured one from the Crystallography Open Database"}, "values": {"conductivity_W_per_m_K": 9.5, "conductivity_by_axis_W_per_m_K": {"a": 9.2, "b": 8.1, "c": 11}, "principal_conductivities_W_per_m_K": [8.1, 9.2, 11], "isotopically_pure_conductivity_W_per_m_K": 9.5, "conductivity_in_100_nm_grains_W_per_m_K": 5.6, "lattice_thermal_diffusivity_mm2_per_s": 4.0, "isochoric_heat_capacity_MJ_per_m3_K": 2.35, "heat_carriers": {"median_free_path_nm": 57, "median_speed_km_per_s": 3.4, "median_lifetime_ps": 14, "percent_of_heat_capacity_that_carries_half_the_heat": 0.77}, "frequency_below_which_heat_is_carried_cm-1": {"50%": 73, "90%": 192}, "percent_of_heat_by_frequency_cm-1": {"0 to 50": 31, "50 to 100": 41, "100 to 150": 13, "150 to 200": 6, "200 to 250": 2, "250 to 300": 1, "300 to 350": 2, "over 350": 4}, "percent_of_heat_by_branch": {"1": 30, "2": 26, "3": 22, "4": 4, "5": 2, "6": 2, "7 to 33": 14}, "modes_that_carry_the_most_heat": [{"branch": 3, "at": "q = (0, 0, 1/11)", "equivalent_wavevectors": 2, "frequency_cm-1": 46, "speed_km_per_s": 6.9, "lifetime_ps": 85, "percent_of_heat": 5.7}, {"branch": 1, "at": "q = (0, 1/5, 1/11)", "equivalent_wavevectors": 4, "frequency_cm-1": 31, "speed_km_per_s": 3.1, "lifetime_ps": 120, "percent_of_heat": 3.2}, {"branch": 3, "at": "q = (0, 1/5, 0)", "equivalent_wavevectors": 2, "frequency_cm-1": 52, "speed_km_per_s": 6.5, "lifetime_ps": 39, "percent_of_heat": 2.9}, {"branch": 2, "at": "q = (1/7, 0, −1/11)", "equivalent_wavevectors": 2, "frequency_cm-1": 32, "speed_km_per_s": 3.6, "lifetime_ps": 150, "percent_of_heat": 2.9}, {"branch": 1, "at": "q = (1/7, 1/5, 0)", "equivalent_wavevectors": 4, "frequency_cm-1": 37, "speed_km_per_s": 3.5, "lifetime_ps": 79, "percent_of_heat": 2.8}, {"branch": 2, "at": "q = (0, 0, 1/11)", "equivalent_wavevectors": 2, "frequency_cm-1": 28, "speed_km_per_s": 4.2, "lifetime_ps": 77, "percent_of_heat": 1.9}, {"branch": 3, "at": "q = (0, 1/5, 1/11)", "equivalent_wavevectors": 4, "frequency_cm-1": 74, "speed_km_per_s": 6.6, "lifetime_ps": 14, "percent_of_heat": 1.7}, {"branch": 2, "at": "q = (0, 1/5, 0)", "equivalent_wavevectors": 2, "frequency_cm-1": 33, "speed_km_per_s": 4.2, "lifetime_ps": 52, "percent_of_heat": 1.7}], "heat_capacity_weighted_anharmonic_linewidth_percent_of_frequency": 1.6, "cubic_forces_at_classical_thermal_displacements_percent_of_harmonic": 13, "four_phonon_percent_of_heat_carrying_phonons_scattering": 11, "tunnelling_percent_of_conductivity": 3}, "ground_state": {"method": "r²SCAN", "program": "dft", "energy_above_hull_meV_per_atom": 0, "magnetic_order": "none"}, "notes_on_the_results": {"notes": ["The direction of the lowest principal value lies along b.", "The conductivity would be 14% higher without four-phonon scattering, and unchanged in the relaxation-time approximation.", "Our own correction for the longest sound waves, which phono3py's mesh samples poorly, gives 15% of the conductivity.", "A separate calculation of its harmonic spectrum, by frozen waves, found no imaginary mode at its own wavevectors."]}, "run_times": {"this_property": ["Drawing of randomly displaced supercells: 2 s on 4 vCPUs (Intel Xeon).", "r²SCAN single point, 40 runs: from 8 s (55 atoms, 2×2×2 k-mesh) to 20 s (55 atoms, 9 k-points) on 16 vCPUs, summing to 8.3 min.", "r²SCAN single point, 92 runs: from 6 s (33 atoms, 2×2×2 k-mesh) to 41 s (55 atoms, 6 k-points) on 4 vCPUs, summing to 33 min.", "r²SCAN DFPT permittivity and Born charges with their ground state (11 atoms, 80 k-points, 128-point k-mesh for the field's response in a reduced basis): 43 s on 16 vCPUs (AMD EPYC).", "phono3py and FourPhonon, phonon Boltzmann transport with three-phonon scattering and randomly sampled four-phonon processes, after a fit of force constants to given forces (11 atoms, 770 three-phonon q-points): 5.9 min on 16 vCPUs (AMD EPYC).", "Together these used 6.2 vCPU-hours."]}}